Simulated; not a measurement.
{"formula": "Y2PdCu", "space_group": "P4/mmm", "property": "relaxed structure and formation energy", "method": {"name": "r²SCAN", "program": "dft", "known_error": "On alloys and other crystals with few anions or none in our tests, it missed measured formation enthalpies by 0.05 eV per atom and volumes by 1.5% on average. Its competing phases and elements may have used any of our builds. Put on one zero, their energies agreed within 0.13 meV per atom in nine of ten, but about one magnetic run in fifty ended in another state."}, "notes": ["A learned potential took the relaxation's first steps, and DFT finished it. No distortion of lower symmetry was looked for, except any that an order of spins or orbitals brings, so the crystal may be unstable against one.", "The hull is built from a list of measured and predicted phases of these elements, in the same method. Most of those were relaxed by a learned potential and then loosely by DFT, which in a few left the potential's cell as it was.", "In our tests the cohesive energies of 22 transition metals missed by 0.4 eV per atom on average, and a compound carries its elements' errors in proportion.", "The states at the Fermi level are averaged over about 0.1 eV.", "The formation energy is relative to hcp Y (ferromagnetic in r²SCAN, unlike the real metal; the moments lower that metal by about 40 meV per Y atom), fcc Pd (ferromagnetic in r²SCAN, unlike the real metal; the moments lower that metal by about 10 meV per Pd atom) and fcc Cu."], "caution": "Some of these results are doubtful; see the notes after them.", "values": {"formation_energy_eV_per_atom": -0.55, "energy_above_hull_meV_per_atom": 41, "cohesive_energy_eV_per_atom": 4.61, "band_gap_eV": 0.0, "states_at_fermi_level_per_eV_per_atom": 0.69, "unenhanced_sommerfeld_coefficient_mJ_per_K2_per_mol_of_atoms": 1.64, "density_g_per_cm3": 6.84, "volume_Å3_per_atom": 21.1, "magnetic_order": "none", "dimensions_of_bonding": 3, "is_polar": false, "nearest_neighbours_Å": {"Y–Cu": 3.01, "Y–Pd": 3.02}, "neighbours": {"Y": "4 Cu at 3.01 Å, 4 Pd at 3.02 Å and 6 Y (1 at 3.44 and 5 at 3.49 Å)", "Pd": "8 Y at 3.02 Å, 2 Cu at 3.47 Å and 4 Pd at 3.49 Å", "Cu": "8 Y at 3.01 Å, 2 Pd at 3.47 Å and 4 Cu at 3.49 Å"}, "lowest_mixture_of_other_formulas": [{"formula": "Y3Pd2Cu", "space_group": "P2_1/m", "share_of_atoms": 0.75, "formation_energy_eV_per_atom": -0.699, "structure_is_by_analogy": true}, {"formula": "YCu", "space_group": "Pnma", "share_of_atoms": 0.25, "formation_energy_eV_per_atom": -0.242, "structure_is_from": "the Materials Project"}], "energy_above_that_mixture_meV_per_atom": 34}, "structure": {"cell": {"a": 3.49, "c": 6.93}, "sites": [["Y", "2g", 0, 0, 0.2521], ["Pd", "1c", 0.5, 0.5, 0], ["Cu", "1d", 0.5, 0.5, 0.5]], "relaxed_in": "r²SCAN", "before_relaxation": {"source": "a calculated one from the Alexandria database", "space_group": "P4/mmm", "cell": {"a": 3.492, "c": 7.067}, "sites": [["Y", "2g", 0, 0, 0.2521], ["Pd", "1c", 0.5, 0.5, 0], ["Cu", "1d", 0.5, 0.5, 0.5]]}}, "notes_on_the_results": {"notes": ["The crystal lies 41 meV per atom above another structure of this formula, one from OQMD in space group P2_1/m. That structure has a formation energy of −0.591 eV per atom and 22.0 Å³ per atom, and is listed with 8 atoms in its primitive cell. On its own mesh of k-points, that structure's gap is zero in r²SCAN.", "No lower state came from starting with parallel or opposed spins."]}, "run_times": {"relaxation_and_ground_state": ["The learned potential PET-MAD, first guess at the structure, which DFT may not use (4 atoms): 10 s on 4 vCPUs (Intel Xeon).", "r²SCAN single point, 11 runs: from 6 s (4 atoms, 384 k-points, spin-polarised, light settings) to 32 s (8 atoms, 192 k-points, spin-polarised, light settings) on 4 vCPUs, summing to 2.8 min.", "r²SCAN relaxation (4 atoms, 432 k-points, 5 steps): 13 s on 4 vCPUs (AMD EPYC).", "r²SCAN relaxation (4 atoms, 2,560 k-points, 5 steps): 20 s on 16 vCPUs (Intel Xeon).", "r²SCAN single point with band energies (4 atoms, 512 k-points, bands at 242 k-points): 18 s on 4 vCPUs (Intel Xeon).", "Together these used 19 vCPU-minutes."]}}